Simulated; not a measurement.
{"step": "Ti(CH3)2(Cp)* → Ti(CH3)(Cp)* + CH3*", "abbreviations": {"Cp": "cyclopentadienyl, C5H5"}, "face": "TiSi(210)", "about": "Part of a network of reactions for the thermal atomic layer deposition of TiSi on itself. The slab was cut from the crystal at rev-vdW-DF2's lattice (a = 6.520, b = 3.632, c = 4.994 Å), and is 8.2 Å thick, with its lowest 56% of atoms held and Si outermost. In rev-vdW-DF2 it had the lowest surface energy of 38 endings of 9 low-index faces that aren't polar, each in its smallest cell, at chemical potentials midway between those of the film's equilibria with its two neighbouring solids. In rev-vdW-DF2's tests of this slab with Cl, CO and an adatom, a finer k-mesh than the energies' moved an energy of adsorption by up to 0.005 eV (0.3%), a wider cell (where the site was the same) by 0.006 eV (0.4%), and more held layers by 0.03 eV (1.6%), where the percentages are of those energies' mean size.", "method": "Plane-wave PAW DFT in our DFT code. rev-vdW-DF2 made the structures and vibrations, from starts that learned potentials proposed, and r²SCAN+rVV10, optB88-vdW and RPBE are single points on those structures. optB88-vdW is close kin to rev-vdW-DF2, so their agreement shows little, and RPBE has no dispersion, so it binds large fragments too weakly. A star marks what is adsorbed. Each fragment is alone in its cell on a clean face, where a film that grows is crowded and rough. Energies are electronic, with no zero-point energy unless they say so. The slab is Ti32Si32, with its lowest 36 atoms held, in a cell of 0.97 nm² by 25 Å, with a dipole correction. Its k-mesh is 2×2 shifted for structures and 3×3 shifted for energies, which are extrapolated from a Gaussian smearing of 0.2 eV. Each energy had a search for lower electronic states. rev-vdW-DF2's also tested for a magnet, and the other methods have spin only where it found one. Wavenumbers are with the slab held still, so by the reduced mass the stretch of a bond to one of its atoms is too low, by up to about half where that atom is much the lighter. Reactants and products are each at their lowest found, and apart, from runs that aren't among those timed here. Atoms count as bonded within 1.22 times the sum of their covalent radii plus 0.1 Å, and hollows of different stacking aren't told apart.", "search": "The learned potential PET-MAD began 18 scans and 40 guesses with the bonds half made, and refined the lowest, which it also tried at 24 other places. Another learned potential climbed from 32 copies of the lowest tops. DFT tried 2 of the lowest paths, and a lower one may exist. Moves between sites and conformers are taken to be faster than the step. One calculator jumped between all these structures, which is the likely cause of any warning on its trajectory's energy.", "known_errors": ["Against 15 barriers of small molecules on Ru, Rh, Ir and NiAl, derived from measurements (three are those of functionals that match molecular beams, one of them RPBE), the mean absolute error was 0.41 eV (46% of the mean size) in rev-vdW-DF2, 0.50 (55%) in r²SCAN+rVV10, 0.35 (39%) in optB88-vdW and 0.16 (18%) in RPBE. On average rev-vdW-DF2 put the 7 from the gas 0.56 eV (77%) too low, the 5 splittings on the surface 0.29 eV (31%) too low and the 3 recombinations 0.28 eV (22%) too high. In rev-vdW-DF2, 29 differences between them of over 0.2 eV (0.87 on average) were 58% off, and 86% had the right sign. So rev-vdW-DF2 missed our pass mark (0.2 eV and 25%, with differences under 50% off and 85% right in sign). RPBE met it. Trends between faces are barely tested. No measured case had a halogen, a precursor or a large ligand, or was on Mo or a silicide.", "In all 26 whole reactions that were checked against tabulated enthalpies (of metal halides, carbonyls and RuO₄), all four methods put the way from the gaseous precursor to the film too far uphill, by a mean 1.6 to 1.9 eV a molecule (47% to 57% of the mean size). Their spread doesn't show this error, and how it's shared among the steps is unknown.", "A random 162 steps were searched again on PET-MAD alone, about three times as hard and from another seed. In rev-vdW-DF2 its top was over 0.1 eV lower (about 14% of a typical barrier) in 24, and that much higher in 11. Only 10 of the lower ones were converged saddles that lead to the products, and those were at most 0.5 eV lower.", "As a test of the program alone, VASP made r²SCAN+rVV10 single points on the same structures for 1099 steps of smaller fragments without spin. Its barriers differed from our DFT code's by a mean 0.004 eV (0.6% of their mean size), and by at most 0.03."], "outcome": "The top is a saddle that was converged on DFT's forces, with a negative curvature along its mode. DFT relaxations from its two sides gave the structures before and after it. Those could stop at 0.05 eV/Å, so either may be a shelf and no true minimum.", "top_above_the_reactants_eV": {"rev-vdW-DF2": 0.5, "r²SCAN+rVV10": 0.62, "optB88-vdW": 0.53, "RPBE": 0.61, "range": "0.12 eV, 21% of their mean size (0.12 eV without RPBE)"}, "reaction_energy_eV": {"rev-vdW-DF2": -0.21, "r²SCAN+rVV10": -0.2, "optB88-vdW": -0.14, "RPBE": -0.25, "range": "0.11 eV, 55% of their mean size (0.07 eV without RPBE)", "signs": "agree"}, "rates": {"about": "By transition-state theory, at kT/h over the highest in free energy of the top and the two sides, with no tunnelling, diffusion or count of equivalent paths. Where two fragments meet, a constant is per site, and is to be multiplied by both coverages. The adsorbate's atoms vibrate harmonically on a rigid slab, with imaginary modes and those under 50 cm⁻¹ raised to that, which understates the entropy of what is loosely bound.", "°C": [200, 300, 400], "forward": {"rev-vdW-DF2_zero_point_change_to_the_top_eV": -0.04, "rev-vdW-DF2_prefactor_over_the_top_at_300_°C_per_s": "6.1e+12", "log10_rate_constant_per_s": {"rev-vdW-DF2": [7.9, 8.7, 9.4], "r²SCAN+rVV10": [6.6, 7.7, 8.5], "optB88-vdW": [7.5, 8.5, 9.1], "RPBE": [6.7, 7.8, 8.6], "range": [1.3, 1.0, 0.9], "range_without_RPBE": [1.3, 1.0, 0.9]}}, "backward": {"rev-vdW-DF2_zero_point_change_to_the_top_eV": -0.03, "rev-vdW-DF2_prefactor_over_the_top_at_300_°C_per_s": "5.1e+12", "log10_rate_constant_per_s": {"rev-vdW-DF2": [5.4, 6.7, 7.7], "r²SCAN+rVV10": [4.4, 5.8, 6.9], "optB88-vdW": [5.8, 7.0, 7.9], "RPBE": [3.9, 5.5, 6.6], "range": [1.9, 1.5, 1.3], "range_without_RPBE": [1.4, 1.2, 1.0]}}}, "in_rev-vdW-DF2": {"apart": {"Ti(CH3)2(Cp)*": "Ti to 2 Si and 3 Ti; C to 1 Ti (×2); H to 1 Ti (×2)", "Ti(CH3)(Cp)*": "Ti to 2 Si and 3 Ti; C to 1 Ti (×2); H to 1 Ti", "CH3*": "C to 1 Si and 2 Ti; H to 1 Ti"}, "along_the_path": {"before": {"eV_against_the_top_on_the_structures_mesh": -0.42, "parting_Ti1–C6_Å": 2.18, "bonded": "Ti to 2 Si and 3 Ti; C to 1 Ti (×2); H to 1 Ti (×2)"}, "top": {"eV_against_the_top_on_the_structures_mesh": 0.0, "parting_Ti1–C6_Å": 2.88, "bonded": "Ti to 2 Si and 3 Ti; C to 1 Ti (×2); H to 1 Ti (×2); C to 2 Ti"}, "after": {"eV_against_the_top_on_the_structures_mesh": -0.31, "parting_Ti1–C6_Å": 4.06, "bonded": "Ti to 2 Si and 3 Ti; C to 1 Ti (×2); H to 1 Ti; C to 2 Ti"}}, "at_the_top": {"bonds_to_the_slab_Å": {"Ti1–Si(s)": [2.5, 3.11], "Ti1–Ti(s)": [2.93, 2.93, 3.15], "C2–Ti(s)": [2.38], "H3–Ti(s)": [2.06], "C6–Ti(s)": [2.4, 2.62], "H8–Ti(s)": [2.11], "C16–Ti(s)": [2.63]}, "own_bonds_Å": {"Ti1–C2": 2.25, "Ti1–C10": 2.39, "Ti1–C12": 2.41, "C10–C12": 1.42, "Ti1–C14": 2.4, "C12–C14": 1.41, "Ti1–C16": 2.34, "C14–C16": 1.43, "Ti1–C18": 2.36, "C10–C18": 1.42, "C16–C18": 1.43}, "bader_charge_e": -0.38, "bader_charges_e": {"Ti1": 1.36, "C2": -0.53, "C6": -0.46, "C10": -0.14, "C12": -0.12, "C14": -0.14, "C16": -0.26, "C18": -0.13}, "work_function_eV": {"clean": 4.59, "with_it": 3.8}, "d_band_centre_of_the_bonded_atoms_when_clean_eV": 1.02, "largest_move_of_a_slab_atom_Å": 0.22, "wavenumbers_cm-1": "106i 61 82 101 137 149 178 192 222 264 282 305 312 322 327 367 404 552 591 592 607 627 663 783 791 815 824 851 889 934 961 1010 1032 1051 1114 1218 1222 1250 1300 1326 1336 1359 1400 1409 1414 1416 2564 2645 2795 2859 2932 2961 2993 3124 3130 3141 3148", "structure_Å": "Ti1 0.00 0.00 1.50; C2 -1.08 1.89 2.09; H3 -1.63 2.73 1.59; H4 -1.84 1.47 2.76; H5 -0.34 2.42 2.71; C6 2.50 1.42 1.42; H7 3.17 0.64 1.83; H8 3.08 2.38 1.61; H9 1.69 1.59 2.16; C10 0.44 -0.40 3.81; H11 0.69 0.43 4.48; C12 -0.86 -0.90 3.56; H13 -1.79 -0.52 3.98; C14 -0.75 -1.97 2.64; H15 -1.57 -2.58 2.26; C16 0.63 -2.12 2.29; H17 1.07 -3.01 1.80; C18 1.36 -1.16 3.05; H19 2.44 -1.03 3.01; Si(s) -0.55 -0.54 -0.87; Ti(s) 1.74 0.71 -0.75; Ti(s) 1.04 -2.37 -0.30; Ti(s) -1.21 1.98 -0.28; Si(s) -2.75 -0.12 0.06; Ti(s) 3.62 3.00 -0.33"}}, "run_times": ["a search for a fragment's poses with the learned potential PET-MAD (83 atoms): 678 s on 16 vCPUs (Intel Xeon).", "a search for a step's saddles with the learned potential PET-MAD (83 atoms): 1,250 s on 16 vCPUs (Intel Xeon).", "rev-vdW-DF2 search for a saddle and its ends in our DFT code, with the learned potential PET-MAD choosing the steps (83 atoms): 663 s on 16 vCPUs (Intel Xeon).", "rev-vdW-DF2 relaxation of a slab in our DFT code (64 atoms): 52 s on 16 vCPUs (Intel Xeon).", "rev-vdW-DF2 single point on a slab in our DFT code, with a search for lower electronic states, 3 runs (64 to 83 atoms): 60 to 227 s each on 16 vCPUs (AMD EPYC, Intel Xeon).", "r²SCAN+rVV10 single point on a slab in our DFT code, with a search for lower electronic states, 2 runs (64 to 83 atoms): 98 to 346 s each on 16 vCPUs (AMD EPYC, Intel Xeon).", "optB88-vdW single point on a slab in our DFT code, with a search for lower electronic states, 2 runs (64 to 83 atoms): 72 to 95 s each on 16 vCPUs (Intel Xeon).", "RPBE single point on a slab in our DFT code, with a search for lower electronic states, 2 runs (64 to 83 atoms): 32 to 95 s each on 16 vCPUs (Intel Xeon).", "searches for saddles and their ends with a learned potential, and not DFT (83 atoms): 27 s on one shared H100.", "rev-vdW-DF2 force constants of an adsorbate by finite differences in our DFT code, 4 runs (83 atoms): 371 to 1,008 s each on 16 vCPUs (AMD EPYC, Intel Xeon)."]}